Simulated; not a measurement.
{"formula": "Co(VO)2(PO4)2·4H2O", "space_group": "P-1", "property": "refractive index and optical absorption", "method": {"name": "r²SCAN+U by independent particles, moved to HSE06's gap, without excitons, local fields, phonons or spin–orbit coupling", "program": "dft", "known_error": "We have no test on magnets, and in our tests on 54 other crystals with direct gaps over 1.2 eV, it missed the refractive index measured below the gap by 3% on average."}, "notes": ["In a magnet one shift for all transitions is crude, and those within an ion's own shell, which colour many such crystals, are missing.", "The onsets share the error of HSE06's gap. In our tests on 44 magnetic insulators of 3d metals, HSE06 missed the measured gap, mostly an edge of absorption, by 0.7 eV on average, and was usually too wide.", "The remaining notes are on the crystal's structure and ground state.", "The crystal's structure is within 0.1 Å of space group I4/m.", "In our tests on oxides, the gap in r²SCAN with a U missed measured ones by 0.5 eV on average, and was about as often too wide as too narrow.", "r²SCAN+U can choose the wrong magnetic order, or give one to a crystal that really has none.", "With a U, an order of the d orbitals can distort a crystal far more than it really does."], "caution": "The crystal's structure or ground state is in some doubt; see the notes after the results.", "values": {"refractive_index_at_long_wavelengths": 1.7, "electronic_permittivity": 2.9, "refractive_index_at_589_nm": 1.72, "refractive_index_at_589_nm_by_polarisation": {"at 44° from a": 1.66, "at 44° from b": 1.66, "perpendicular to the ab plane": 1.85}, "birefringence_at_long_wavelengths": 0.178, "birefringence_at_589_nm": 0.191, "abbe_number": 44, "onset_of_direct_absorption_at_1_per_μm_eV": 4.98, "onset_above_band_gap_eV": 0.89, "onset_of_direct_absorption_at_10_per_μm_eV": 5.72, "direct_absorption_at_589_nm_per_μm": 0, "efficiency_of_an_ideal_solar_cell_0.5_μm_thick_by_direct_absorption_percent": 0.0}, "structure": {"cell": {"a": 6.252, "b": 6.252, "c": 7.977, "alpha": 112.9, "beta": 112.57, "gamma": 90.01}, "sites": [["Co", "1a", 0, 0, 0], ["V", "2i", 0.2756, 0.2764, 0.5533], ["H", "2i", 0.1179, 0.3042, 0.885], ["H", "2i", 0.2428, 0.4178, 0.1232], ["H", "2i", 0.2983, 0.7601, 0.8815], ["H", "2i", 0.4193, 0.8827, 0.1199], ["P", "2i", 0.2501, 0.7498, 0.5001], ["O", "2i", 0.0137, 0.2968, 0.6372], ["O", "2i", 0.1581, 0.1575, 0.3138], ["O", "2i", 0.1917, 0.2702, 0.002], ["O", "2i", 0.2698, 0.8097, 0.0023], ["O", "2i", 0.2952, 0.6211, 0.6372], ["O", "2i", 0.3387, 0.0147, 0.6367], ["O", "2i", 0.3806, 0.6598, 0.3637]], "relaxed_in": "r²SCAN+U (U = 2.3 eV on Co and 1 eV on V)", "starting_structure": "a measured one from the Crystallography Open Database"}, "ground_state": {"method": "r²SCAN+U", "program": "dft", "energy_above_hull_meV_per_atom": 0, "magnetic_order": "antiferromagnetic", "kind_of_order_is_decided_in_this_method": false}, "notes_on_the_results": {"notes": ["Every transition is moved up by 1.69 eV, which makes the least direct gap 4.09 eV, as in HSE06. That is also its band gap.", "The transition across r²SCAN+U's least direct gap is forbidden or nearly so: its Kane energy 2|p|²/m is under 0.01 eV. The first transition at that point whose mean Kane energy is 1 eV or more lies 2.73 eV higher.", "Direct absorption that is under 1 per μm, but can still matter in a thick piece, begins at the least direct gap of 4.09 eV.", "Some polarisation reaches 1 per μm at 4.18 eV, and each has done so by 4.99 eV. But they don't all reach it at once until 5.67 eV.", "Up to 11 eV, the mean ε₂, smoothed, has peaks of 1.3 at 5.8 eV, 2.6 at 6.7 eV, 2.9 at 8.3 eV and 2.8 at 10.2 eV.", "The remaining notes are on the crystal's structure and ground state.", "The crystal's relaxation began in space group I4/m with 27 atoms in the primitive cell, and didn't keep that symmetry.", "The magnetic order is undecided, since the lowest states are too close to rank with confidence.", "The gap depends on the order: in r²SCAN+U and on the same k-points, another state, with a net moment of 5.0 μB per formula unit, has a gap that is 0.21 eV narrower."]}, "run_times": {"this_property": ["HSE06 single point with band energies (54 atoms, 3×3×3 k-mesh, bands at 8 k-points, spin-polarised): 2.4 min on 32 vCPUs (AMD EPYC).", "r²SCAN+U single point with independent-particle optics, 2 runs (54 atoms, 120 k-points, spin-polarised): 5.9 min (1 k-point for the optics, 100 empty bands) and 97 min (158 empty bands) on 16 vCPUs (AMD EPYC).", "Together these used 29 vCPU-hours."]}}